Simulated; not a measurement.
{"formula": "Sr2B2O5", "space_group": "P2_1/c", "property": "large polarons", "method": {"name": "r²SCAN, by Fröhlich's model and Feynman's solution of it, from the band masses, the Born charges and the vibrations at Γ", "program": "dft", "known_error": "In our tests on six simple semiconductors and halides, the electrons' coupling lay within 20% of the value that follows from measurements in five (listed by Devreese, arXiv:cond-mat/0004497) and was half of it in CuCl (whose measured phonon we took from memory), and holes, edges of d or f bands and compounds of Pb, Bi or Po weren't tested."}, "notes": ["Masses are in electron masses, at the polar phonons' energy from each band edge, and α is the Fröhlich coupling. The model leaves out short-range forces, which can trap a carrier whatever its α.", "The remaining notes are on the crystal's structure and ground state.", "The gap in r²SCAN is typically 20 to 30% too narrow, by our tests."], "caution": "The crystal's structure or ground state is in some doubt; see the notes after the results.", "values": {"electron_frohlich_coupling": 2.71, "electron_polaron_binding_meV": 155, "electron_polaron_mass_m_e": 0.89, "hole_frohlich_coupling": null, "hole_polaron_binding_meV": null, "hole_polaron_mass_m_e": null, "mean_longitudinal_polar_phonon_meV": 55}, "structure": {"cell": {"a": 7.768, "b": 5.337, "c": 11.877, "beta": 92.86}, "sites": [["Sr", "4e", 0.1186, 0.0459, 0.368], ["Sr", "4e", 0.376, 0.5883, 0.1604], ["B", "4e", 0.1602, 0.0451, 0.0837], ["B", "4e", 0.34, 0.5695, 0.4046], ["O", "4e", 0.0989, 0.5963, 0.6682], ["O", "4e", 0.1461, 0.2029, 0.5718], ["O", "4e", 0.2521, 0.6044, 0.5055], ["O", "4e", 0.3568, 0.1542, 0.8534], ["O", "4e", 0.3932, 0.7133, 0.8577]], "relaxed_in": "r²SCAN", "starting_structure": "a measured one from the Crystallography Open Database"}, "ground_state": {"method": "r²SCAN", "program": "dft", "energy_above_hull_meV_per_atom": 3, "magnetic_order": "none"}, "notes_on_the_results": {"notes": ["ε∞ is 2.73 and ε₀ is 7.34, and 1/ε∞ − 1/ε₀, as a mean over directions, is 0.230. The longitudinal polar modes that screen most lie between 34 and 175 meV. One mean stands for them only roughly.", "Electrons, at Γ: the conductivity mass is 0.51, and α uses ⟨√m⟩² = 0.50. Summed over the polar modes, α is 2.71, and with a mean phonon of 55 meV the length √(ħ/2mω) is 11.7 Å. The polaron is bound by 155 meV, and its mass is 0.89.", "Holes, at Γ: the conductivity mass is 5.2, and α uses ⟨√m⟩² = 7.4. Summed over the polar modes, α is 10.56, and with a mean phonon of 54 meV the length √(ħ/2mω) is 3.1 Å. The polaron is bound by 793 meV, and its mass is 1600. With the band's anisotropy, the coupling adds to the polaron's mass, to first order, as α = 15.96 would in a round band. By direction and band, the masses run from about 2.2 to 48 or more, so one mass stands for them only roughly. The polaron's binding and mass are unsure, since so strongly coupled a carrier may well trap itself and hop, which a large polaron's model doesn't describe. Many carriers would lie further from the edge than the band was followed, so the conductivity mass and the polaron's mass are rough. None of these numbers for the holes counts as a value, since in some directions their band turns back short of the energy at which its mass is fitted, so that the fitted masses jump from one direction to the next.", "Each band within 0.12 eV of an edge is calculated out to 0.4 Å⁻¹ from it, and interpolated smoothly between the calculated directions. The conductivity mass is from the carriers' mean squared speed in those bands, by Boltzmann's weights. Their kT is set to two fifths of the phonons' energy, so that a parabolic band's current would be carried at that energy.", "For the coupling and the range of masses, a band is taken as a parabola in each direction, which understates α and the polaron's mass where it flattens further out. Where it doesn't reach the phonons' energy, the parabola is fitted where it comes nearest to that, and is rough. In the coupling, a split-off band counts by its Boltzmann factor at 300 K, or is left out if it's over 0.04 eV away and flat in some direction. A polaron's mass is the conductivity mass times the factor that Feynman's whole solution gives for the ellipsoid that best fits its band.", "The remaining notes are on the crystal's structure and ground state.", "Learned potentials relaxed some other structures of this formula and put them higher, and DFT didn't calculate them, so one may still be lower."]}, "run_times": {"this_property": ["r²SCAN DFPT Γ-point phonons, permittivity and Born charges with their ground state (36 atoms, 24 k-points, further k-points of its own for the field's response): 1.9 min on 16 vCPUs (AMD EPYC).", "r²SCAN single point with band energies (36 atoms, 24 k-points, bands at 105 k-points): 44 s on 16 vCPUs (Intel Xeon).", "Together these used 42 vCPU-minutes."]}}